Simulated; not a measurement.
{"material": "amorphous La₈₀Mg₁₂Sr₈ oxynitride with 6% N", "nominal_atomic_percent": {"La": 33.91, "Mg": 5.09, "N": 3.46, "O": 54.16, "Sr": 3.39}, "how_its_cells_were_made": "The learned potential PET-MAD-S 1.6 cooled 6 melts of about 98 atoms (starting temperature 3300 to 4100 K) at 72 to 270 K/ps, with its pressure corrected to DFT's, to 45% of their starting temperature, and then to 300 K in a few ps. VASP, in r²SCAN+rVV10 without spin, then relaxed each glass's atoms and volume at 0 K. Springs kept the hot anions from pairing. So fast a quench leaves more disorder than a real glass has, and the composition may really crystallise or unmix.", "cell": "Number 2 of 6. One cell's values scatter about the glass's.", "atoms_in_the_cell": {"La": 34, "Mg": 5, "N": 4, "O": 54, "Sr": 4}, "structure": {"method": "A learned potential's quench, last relaxed in r²SCAN+rVV10 by our DFT code.", "cubic_cell_side_angstrom": 12.102, "positions_angstrom": {"La": [[1.64, 3.04, 10.95], [7.29, 0.05, 5.3], [10.48, 8.92, 10.42], [5.46, 9.65, 3.22], [3.59, 2.1, 3.87], [4.14, 11.25, 6.45], [6.94, 2.09, 8.35], [7.47, 10.42, 11.79], [10.11, 2.02, 5.47], [9.65, 11.54, 2.42], [3.27, 11.86, 1.31], [1.46, 1.27, 7.55], [1.5, 4.47, 5.99], [10.64, 3.76, 9.08], [1.44, 6.8, 10.13], [6.48, 1.01, 1.95], [5.04, 7.48, 6.36], [4.04, 4.5, 8.68], [7.3, 6.04, 1.8], [1.71, 8.03, 6.33], [9.32, 2.35, 11.96], [8.36, 8.46, 4.34], [4.6, 0.08, 10.17], [11.2, 5.4, 0.34], [10.35, 0.22, 8.85], [11.07, 10.5, 5.77], [7.47, 9.64, 8.13], [1.99, 8.36, 2.75], [0.18, 11.85, 12.03], [10.79, 5.55, 3.98], [7.56, 5.91, 9.67], [10.3, 7.07, 7.3], [0.1, 2.37, 2.56], [7.54, 4.77, 5.89]], "Mg": [[4.56, 8.75, 9.17], [8.68, 3.12, 2.8], [4.16, 6.01, 3.66], [1.97, 5.17, 2.17], [0.87, 11.39, 3.51]], "N": [[11.92, 7.5, 11.58], [1.95, 0.88, 2.86], [3.61, 9.12, 7.34], [0.09, 6.24, 5.93]], "O": [[0.17, 11.43, 7.51], [10.26, 3.72, 1.82], [9.08, 3.97, 4.45], [9.05, 6.55, 5.37], [7.54, 2.33, 6.16], [7.3, 3.28, 1.43], [3.12, 11.94, 8.46], [3.67, 9.54, 1.8], [5.82, 10.08, 9.98], [11.27, 2.19, 7.46], [6.0, 7.52, 8.51], [6.31, 9.47, 5.6], [9.72, 9.94, 0.41], [2.41, 0.46, 11.34], [3.11, 8.41, 10.41], [1.1, 3.86, 0.99], [6.13, 12.03, 7.52], [5.12, 2.37, 9.98], [5.13, 0.04, 3.98], [11.3, 0.23, 4.17], [1.18, 9.78, 4.7], [5.49, 11.58, 0.41], [8.72, 10.74, 9.7], [11.95, 3.44, 4.62], [8.8, 7.8, 9.21], [2.83, 4.47, 3.9], [9.37, 4.66, 10.99], [8.17, 0.4, 0.47], [4.42, 2.0, 1.6], [9.36, 6.79, 2.33], [11.62, 1.81, 10.53], [0.72, 10.39, 1.78], [9.1, 5.08, 7.87], [6.29, 4.4, 8.01], [3.24, 4.87, 10.76], [0.18, 4.76, 10.42], [2.03, 3.39, 8.4], [8.9, 2.06, 9.56], [6.53, 8.25, 1.75], [3.16, 5.98, 6.98], [6.08, 5.97, 4.2], [8.5, 1.29, 3.51], [0.23, 8.14, 8.43], [10.18, 9.57, 3.73], [3.01, 1.28, 5.94], [0.44, 6.43, 2.47], [3.47, 6.39, 1.85], [9.34, 12.05, 6.56], [10.88, 1.03, 1.16], [7.53, 10.76, 3.17], [6.34, 5.92, 11.77], [11.7, 10.85, 10.16], [3.56, 7.79, 4.44], [9.28, 9.08, 6.51]], "Sr": [[1.64, 10.13, 9.1], [4.56, 7.7, 0.17], [5.1, 3.78, 0.03], [11.06, 8.48, 1.73]]}}, "density": {"method": "The volume that VASP's r²SCAN+rVV10 gave after the learned potential's quench.", "known_error": "It was 4% from the measured density (root mean square) in 45 oxide glasses and dense films.", "g_per_cm3": 5.73}, "thermal_conductivity": {"method": "Calculated by the harmonic theory of Allen and Feldman, in r²SCAN+rVV10 without spin, by our plane-wave PAW DFT code. That relaxed the cell's atoms again at its volume, to 0.003 eV/Å, and found its force constants by perturbation theory, at 500 eV and Γ. They were interpolated to 4×4×4 wavevectors, with the long-ranged forces of the Born charges. A mode's diffusivity sums its couplings to the others by the heat flux, and we gave that sum's delta function a Gaussian's standard deviation of 0.78 meV, which is four spacings of the lower half of the modes. The modes have Bose–Einstein statistics, and the structure is frozen at every temperature. Anharmonicity, the long free paths of sound waves, any electrons' heat and a film's interfaces are left out.", "known_error": "It usually reads low, and it failed its check on films. For about 55 bulk oxide glasses at room temperature, it gave a median 0.8 of the measured value, and 0.65 to 1.1 for eight in ten. About a quarter of those were measured as diffusivities, which we multiplied by our own heat capacities. For 19 oxide and nitride films the median was 0.8 too, but that range was 0.5 to 1.6, and it predicted the changes between one laboratory's films no better than assuming none. In–Zn and In–Ga–Zn oxides read 0.45 to 0.75, and no oxide of Hf or Zr could be checked. Other temperatures are nearly unchecked, and the cold values can be much lower still, as Si₃N₄'s was at 100 K.", "at_300_k_w_per_m_k": 0.679, "along_x_y_and_z_at_300_k_w_per_m_k": [0.692, 0.668, 0.676], "by_temperature_w_per_m_k": {"100 K": 0.406, "150 K": 0.526, "200 K": 0.601, "250 K": 0.648, "300 K": 0.679, "400 K": 0.714, "500 K": 0.733, "600 K": 0.743}}, "dielectric_response": {"method": "Perturbation theory in r²SCAN+rVV10 by our DFT code, on a shifted 2×2×2 mesh, with the ions' part from the harmonic modes at Γ. One soft mode can dominate that part in a cell.", "known_error": "These weren't themselves checked against measurements. In 356 oxide cells both constants were a median 2% above those of a method in VASP, whose static constant erred by about 25% against measured oxides. That one was 1.6 to 1.8 times too high for five of nine films with much La or Zr, and only 0.4 to 0.6 of the four highest measured constants, those of Nb₂O₅, SrTa₂O₆, LaLuO₃ and a bismuth borate.", "electronic_dielectric_constant": 4.29, "static_dielectric_constant": 24.8, "mean_born_charges_e": {"La": 3.94, "Mg": 1.86, "N": -3.25, "O": -2.6, "Sr": 2.5}}, "notes_on_the_results": {"remarks": ["2 of the 6 melts showed Bragg peaks at first, and ended amorphous only when cooled again, faster."]}, "run_times": ["r²SCAN+rVV10 relaxation, perturbation theory with a field and Allen–Feldman sums in our DFT code (101 atoms): 1,034 s on 16 vCPUs (AMD EPYC)."]}